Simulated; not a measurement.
{"step": "SiH3CH3* → SiH2CH3* + H*", "face": "CsCl-type RuSi(110)", "about": "Part of a network of reactions for the thermal atomic layer deposition of RuSi on itself. The slab was cut from the crystal at rev-vdW-DF2's lattice (a = 2.931 Å), and is 6.3 Å thick, with its lowest 50% of atoms held and Ru and Si outermost. In rev-vdW-DF2 it had the lowest surface energy of 8 endings of 5 low-index faces that aren't polar, each in its smallest cell, at chemical potentials midway between those of the film's equilibria with its two neighbouring solids. In rev-vdW-DF2's tests of this slab with Cl, CO and an adatom, a finer k-mesh than the energies' moved an energy of adsorption by up to 0.03 eV (1.5%), a wider cell (where the site was the same) by 0.02 eV (1.1%), and more held layers by 0.04 eV (2.2%), where the percentages are of those energies' mean size. The film is taken to be this form of the crystal, though it may grow in another, or be amorphous.", "method": "Plane-wave PAW DFT in our DFT code. rev-vdW-DF2 made the structures and vibrations, from starts that learned potentials proposed, and r²SCAN+rVV10, optB88-vdW and RPBE are single points on those structures. optB88-vdW is close kin to rev-vdW-DF2, so their agreement shows little, and RPBE has no dispersion, so it binds large fragments too weakly. A star marks what is adsorbed. Each fragment is alone in its cell on a clean face, where a film that grows is crowded and rough. Energies are electronic, with no zero-point energy unless they say so. The slab is Ru32Si32, with its lowest 32 atoms held, in a cell of 0.97 nm² by 22.5 Å, with a dipole correction. Its k-mesh is 2×2 shifted for structures and 3×3 for energies, which are extrapolated from a Gaussian smearing of 0.2 eV. Each energy had a search for lower electronic states. rev-vdW-DF2's also tested for a magnet, and the other methods have spin only where it found one. Wavenumbers are with the slab held still, so by the reduced mass the stretch of a bond to one of its atoms is too low, by up to about half where that atom is much the lighter. Reactants and products are each at their lowest found, and apart, from runs that aren't among those timed here. For a metal complex that any cycle doses, a whole silane, H2, O2, O3 and N2O, that is only among the forms in which it lands from the gas. Free molecules and solids were relaxed in rev-vdW-DF2 too, in cells and meshes of their own, and each method has one cutoff for them and the slab. Atoms count as bonded within 1.22 times the sum of their covalent radii plus 0.1 Å, and hollows of different stacking aren't told apart.", "search": "The learned potential PET-MAD began 18 scans and 40 guesses with the bonds half made, and refined the lowest, which it also tried at 24 other places. DFT tried 1 of the lowest paths, and a lower one may exist. Moves between sites and conformers are taken to be faster than the step. One calculator jumped between all these structures, which is the likely cause of any warning on its trajectory's energy.", "known_errors": ["Against 15 barriers of small molecules on Ru, Rh, Ir and NiAl, derived from measurements (three are those of functionals that match molecular beams, one of them RPBE), the mean absolute error was 0.41 eV (46% of the mean size) in rev-vdW-DF2, 0.50 (55%) in r²SCAN+rVV10, 0.35 (39%) in optB88-vdW and 0.16 (18%) in RPBE. On average rev-vdW-DF2 put the 7 from the gas 0.56 eV (77%) too low, the 5 splittings on the surface 0.29 eV (31%) too low and the 3 recombinations 0.28 eV (22%) too high. In rev-vdW-DF2, 29 differences between them of over 0.2 eV (0.87 on average) were 58% off, and 86% had the right sign. So rev-vdW-DF2 missed our pass mark (0.2 eV and 25%, with differences under 50% off and 85% right in sign). RPBE met it. Trends between faces are barely tested. No measured case had a halogen, a precursor or a large ligand, or was on Mo or a silicide.", "A random 162 steps were searched again on PET-MAD alone, about three times as hard and from another seed. In rev-vdW-DF2 its top was over 0.1 eV lower (about 14% of a typical barrier) in 24, and that much higher in 11. Only 10 of the lower ones were converged saddles that lead to the products, and those were at most 0.5 eV lower.", "As a test of the program alone, VASP made r²SCAN+rVV10 single points on the same structures for 1099 steps of smaller fragments without spin. Its barriers differed from our DFT code's by a mean 0.004 eV (0.6% of their mean size), and by at most 0.03."], "outcome": "The top is a saddle that was converged on DFT's forces, with a negative curvature along its mode. DFT relaxations from its two sides gave the structures before and after it. Those could stop at 0.05 eV/Å, so either may be a shelf and no true minimum.", "top_above_the_reactants_eV": {"rev-vdW-DF2": 0.36, "r²SCAN+rVV10": 0.45, "optB88-vdW": 0.36, "RPBE": 0.4, "range": "0.09 eV, 23% of their mean size (0.09 eV without RPBE)"}, "top_above_the_free_molecule_eV": {"rev-vdW-DF2": -1.29, "r²SCAN+rVV10": -1.41, "optB88-vdW": -1.11, "RPBE": -0.48, "range": "0.93 eV, 87% of their mean size (0.30 eV without RPBE)", "signs": "agree"}, "reaction_energy_eV": {"rev-vdW-DF2": 0.02, "r²SCAN+rVV10": 0.06, "optB88-vdW": -0.01, "RPBE": 0.04, "range": "0.07 eV, of values near zero (0.07 eV without RPBE)", "signs": "too near zero to tell"}, "rates": {"about": "By transition-state theory, at kT/h over the highest in free energy of the top and the two sides, with no tunnelling, diffusion or count of equivalent paths. Where two fragments meet, a constant is per site, and is to be multiplied by both coverages. The adsorbate's atoms vibrate harmonically on a rigid slab, with imaginary modes and those under 50 cm⁻¹ raised to that, which understates the entropy of what is loosely bound.", "°C": [200, 300, 400], "forward": {"rev-vdW-DF2_zero_point_change_to_the_top_eV": -0.07, "rev-vdW-DF2_prefactor_over_the_top_at_300_°C_per_s": "1.5e+13", "log10_rate_constant_per_s": {"rev-vdW-DF2": [10.0, 10.6, 11.1], "r²SCAN+rVV10": [9.1, 9.9, 10.4], "optB88-vdW": [10.0, 10.6, 11.1], "RPBE": [9.5, 10.2, 10.7], "range": [0.9, 0.7, 0.7], "range_without_RPBE": [0.9, 0.7, 0.7]}}, "backward": {"rev-vdW-DF2_zero_point_change_to_the_top_eV": -0.04, "rev-vdW-DF2_prefactor_over_the_top_at_300_°C_per_s": "8.6e+12", "log10_rate_constant_per_s": {"rev-vdW-DF2": [9.7, 10.3, 10.8], "r²SCAN+rVV10": [9.3, 9.9, 10.4], "optB88-vdW": [9.5, 10.1, 10.5], "RPBE": [9.5, 10.1, 10.6], "range": [0.4, 0.4, 0.4], "range_without_RPBE": [0.4, 0.4, 0.4]}}, "from_the_gas": {"about": "Of an ideal gas that is trapped at every collision, and then either leaves or takes this step, on 15 sites a nm².", "collisions_per_site_and_s_at_10_Pa": [12000.0, 11000.0, 10000.0], "log10_chance_per_collision": {"rev-vdW-DF2": [0.0, 0.0, 0.0], "r²SCAN+rVV10": [0.0, 0.0, 0.0], "optB88-vdW": [0.0, 0.0, 0.0], "RPBE": [0.0, 0.0, -0.1], "range": [0.0, 0.0, 0.1], "range_without_RPBE": [0.0, 0.0, 0.0]}}}, "in_rev-vdW-DF2": {"apart": {"SiH3CH3*": "Si to 2 Ru; H to 1 Ru (×2)", "SiH2CH3*": "Si to 2 Ru; H to 1 Ru", "H*": "H to 1 Ru"}, "along_the_path": {"before": {"eV_against_the_top_on_the_structures_mesh": -0.36, "parting_Si5–H8_Å": 1.8, "bonded": "Si to 2 Ru; H to 1 Ru (×2)"}, "top": {"eV_against_the_top_on_the_structures_mesh": 0.0, "parting_Si5–H8_Å": 3.26, "bonded": "Si to 2 Ru; H to 1 Ru (×2)"}, "after": {"eV_against_the_top_on_the_structures_mesh": -0.25, "parting_Si5–H8_Å": 4.29, "bonded": "Si to 2 Ru; H to 1 Ru (×2)"}}, "at_the_top": {"bonds_to_the_slab_Å": {"Si5–Ru(s)": [2.42, 2.58], "H6–Ru(s)": [1.73], "H8–Ru(s)": [1.69]}, "own_bonds_Å": {"C1–H2": 1.1, "C1–H3": 1.1, "C1–H4": 1.1, "C1–Si5": 1.89, "Si5–H6": 1.72, "Si5–H7": 1.5}, "bader_charge_e": 0.03, "bader_charges_e": {"C1": -0.71, "H2": 0.02, "H3": 0.02, "H4": 0.02, "Si5": 1.93, "H6": -0.45, "H7": -0.65, "H8": -0.15}, "work_function_eV": {"clean": 5.14, "with_it": 4.79}, "d_band_centre_of_the_bonded_atoms_when_clean_eV": -1.33, "largest_move_of_a_slab_atom_Å": 0.16, "wavenumbers_cm-1": "485i 65 99 132 169 200 267 281 420 636 660 695 739 894 1102 1228 1395 1396 1567 1575 2083 2934 3010 3022", "structure_Å": "C1 0.00 0.00 3.31; H2 -0.56 -0.49 4.12; H3 0.57 0.84 3.73; H4 0.72 -0.72 2.88; Si5 -1.21 0.67 2.02; H6 -2.13 -0.75 1.73; H7 -2.27 1.39 2.79; H8 0.69 3.20 1.24; Ru(s) -2.05 -0.70 0.00; Ru(s) -0.40 1.68 -0.03; Ru(s) 1.28 4.04 -0.11"}}, "doubts": ["Some of these results are doubtful; see the notes after them."], "notes_on_the_results": {"doubts": ["On PET-MAD the molecule broke as it landed in 20 of 40 tries, so it probably also has a faster way to split than this one."]}, "run_times": ["a search for a fragment's poses with the learned potential PET-MAD (72 atoms): 350 s on 16 vCPUs (AMD EPYC).", "a search for a step's saddles with the learned potential PET-MAD (72 atoms): 666 s on 16 vCPUs (Intel Xeon).", "rev-vdW-DF2 search for a saddle and its ends in our DFT code, with the learned potential PET-MAD choosing the steps (72 atoms): 931 s on 16 vCPUs (AMD EPYC).", "rev-vdW-DF2 relaxation of a slab in our DFT code (64 atoms): 22 s on 16 vCPUs (AMD EPYC).", "rev-vdW-DF2 single point on a slab in our DFT code, with a search for lower electronic states, 3 runs (64 to 72 atoms): 13 to 189 s each on 16 vCPUs (AMD EPYC).", "r²SCAN+rVV10 single point on a slab in our DFT code, with a search for lower electronic states, 2 runs (64 to 72 atoms): 57 to 105 s each on 16 vCPUs (AMD EPYC).", "optB88-vdW single point on a slab in our DFT code, with a search for lower electronic states, 2 runs (64 to 72 atoms): 25 to 46 s each on 16 vCPUs (AMD EPYC).", "RPBE single point on a slab in our DFT code, with a search for lower electronic states, 2 runs (64 to 72 atoms): 15 to 32 s each on 16 vCPUs (AMD EPYC).", "rev-vdW-DF2 force constants of an adsorbate by finite differences in our DFT code, 2 runs (72 atoms): 224 to 289 s each on 16 vCPUs (AMD EPYC)."]}